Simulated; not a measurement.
{"formula": "PrErH2Cl4", "space_group": "P-6m2", "property": "a calculation that gave no result", "of": {"calculation": "the study of a defect in DD-RSH-CAM", "settings": {"put": "vacancy", "on": "Cl"}}, "method": {"name": "the study of a defect in DD-RSH-CAM, for the crystal as relaxed in r²SCAN+rVV10", "program": "VASP 6.6.1"}, "notes": ["The remaining notes are on the crystal's structure and ground state.", "Pr and Er are calculated as trivalent, with their 4f electrons held in the core, so those moments and levels are left out. Their PAW files are pslibrary's, regenerated with an added f projector that was set by agreement with VASP.", "The gap in r²SCAN+rVV10 is usually too narrow, but the 4f levels that are left out, above all Pr's and Tb's, can really lie inside a wide gap, and make the real one narrower still."], "structure": {"cell": {"a": 3.813, "c": 12.943}, "sites": [["Pr", "1a", 0, 0, 0], ["Er", "1b", 0, 0, 0.5], ["H", "1c", "1/3", "2/3", 0], ["H", "1f", "2/3", "1/3", 0.5], ["Cl", "2h", "1/3", "2/3", 0.3691], ["Cl", "2i", "2/3", "1/3", 0.1424]], "relaxed_in": "r²SCAN+rVV10", "starting_structure": "a calculated one from the Open Quantum Materials Database"}, "ground_state": {"method": "r²SCAN+rVV10", "program": "our DFT code", "energy_above_hull_meV_per_atom": 31, "magnetic_order_without_4f_moments": "none"}, "notes_on_the_results": {"notes": ["Not enough of the hybrid's runs finished soundly to give an energy."]}, "run_times": {"this_calculation": ["Our DFT code, r²SCAN DFPT permittivity and Born charges with their ground state (8 atoms, 72 k-points, 72-point k-mesh for the field's response in a reduced basis, 200-point k-mesh for the sum of the electric susceptibility): 2.7 min on 4 vCPUs (Intel Xeon).", "Our DFT code, RPA@r²SCAN dielectric matrix at one q-point with its ground state (8 atoms, 4 k-points, 680 empty bands, 150 eV screening cutoff): 11 s on 16 vCPUs (Intel Xeon).", "Our DFT code, DD-RSH-CAM single point (8 atoms, 50 k-points): 12 s on 16 vCPUs (AMD EPYC).", "Our DFT code, DD-RSH-CAM's screened stand-in single point with band energies (8 atoms, 50 k-points, bands at 1 k-point): 29 s on 16 vCPUs (Intel Xeon).", "Our DFT code, r²SCAN single point, 2 runs (8 atoms): 4 s (72 k-points) and 5 s (300 k-points) on 4 vCPUs (AMD EPYC).", "Our DFT code, r²SCAN single point with band energies, 3 runs (8 atoms): from 8 s (72 k-points, bands at 8 k-points) to 15 s (72 k-points, bands at 64 k-points) on 4 vCPUs (Intel Xeon), summing to 31 s.", "Our DFT code, HSE06 single point with band energies (8 atoms, 50 k-points, bands at 1 k-point): 13 s on 16 vCPUs (AMD EPYC).", "Our DFT code, r²SCAN DFPT Γ-point phonons, permittivity and Born charges with their ground state (8 atoms, 72 k-points, 72-point k-mesh for the field's response in a reduced basis, 200-point k-mesh for the sum of the electric susceptibility): 1.7 min on 4 vCPUs (AMD EPYC).", "pydefect, finite-size charge corrections, 6 runs: 2 s each on 4 vCPUs, summing to 12 s."]}}